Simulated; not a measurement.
{"formula": "Ac4O2S3F2", "space_group": "P-3m1", "property": "lattice thermal conductivity", "of": {"temperature_K": 300}, "method": {"name": "the phonons' Boltzmann equation with three-phonon, four-phonon and isotope scattering, and wave-like tunnelling between branches, on forces from r²SCAN", "program": "The DFT code, phono3py 4.13 and FourPhonon 1.3, with our own scripts for the force constants", "known_error": "In our test of r²SCAN near 300 K on 44 crystals that are bonded in three dimensions, it lay typically 13% above single crystals' measured values and 50% above polycrystals', and one in ten was off by a factor of 2."}, "notes": ["The crystal is taken as perfectly ordered, and any mixing of its elements on one kind of site, as in a solid solution, would usually lower the conductivity, and greatly if their masses differ widely.", "The conductivity is a mean over directions, for the perfect lattice as it is at 0 K, whether or not that survives to this temperature.", "The force constants were fitted to the forces in 92 randomly displaced supercells, with Born charges found by perturbation theory with r²SCAN.", "The strongest bonds set the cubic forces' share, which says little of a loosely held atom.", "The carriers' medians are weighted by the heat that each mode carries, and that of the free path needn't be the product of the other two. These medians follow whichever modes still carry the heat, so more scattering can raise them.", "Branches are counted from the lowest at each wavevector.", "The phonons' mesh has 675 wavevectors, and a listed mode's share of the heat is that of all its equivalent wavevectors together. The modes nearest Γ also stand for the longer waves that the mesh misses, so their shares, and those of the lowest frequencies, depend on the mesh.", "Tunnelling between branches is in the conductivity, and is left out of the shares of the heat and of the medians.", "An element's sites are numbered in the order in which the structure lists them.", "Ac is taken as one isotope, and the defects that radioactive decay leaves in a real crystal, which lower its conductivity, are left out.", "Wavevectors q are in the reciprocal axes of the conventional cell.", "The vibrations are calculated without spin–orbit coupling, which can shift them with such heavy atoms.", "The remaining notes are on the crystal's structure and ground state.", "The gap in r²SCAN is typically 20 to 30% too narrow, by our tests.", "With spin–orbit coupling a gap in r²SCAN is usually too narrow, so it needn't be nearer the real one than the gap without."], "values": {"conductivity_W_per_m_K": 4.3, "conductivity_by_axis_W_per_m_K": {"a": 5.2, "b": 5.2, "c": 2.7}, "isotopically_pure_conductivity_W_per_m_K": 4.3, "conductivity_in_100_nm_grains_W_per_m_K": 2.9, "conductivity_by_axis_within_one_100_nm_grain_W_per_m_K": {"a": 3.7, "b": 3.7, "c": 1.4}, "frequency_below_which_heat_is_carried_in_100_nm_grains_cm-1": {"50%": 70, "90%": 133}, "percent_of_heat_by_the_lowest_three_branches_in_100_nm_grains": 39, "lattice_thermal_diffusivity_mm2_per_s": 2.5, "isochoric_heat_capacity_MJ_per_m3_K": 1.73, "heat_carriers": {"median_free_path_nm": 24, "median_speed_km_per_s": 2.2, "median_lifetime_ps": 12, "percent_of_heat_capacity_that_carries_half_the_heat": 1.8}, "frequency_below_which_heat_is_carried_cm-1": {"50%": 53, "90%": 111}, "percent_of_heat_by_frequency_cm-1": {"0 to 20": 6, "20 to 40": 31, "40 to 60": 19, "60 to 80": 18, "80 to 100": 12, "100 to 120": 6, "120 to 140": 2, "140 to 160": 2, "over 160": 4}, "percent_of_heat_by_branch": {"1": 20, "2": 13, "3": 20, "4": 6, "5": 8, "6": 6, "7 to 33": 27}, "modes_that_carry_the_most_heat": [{"branch": 3, "at": "q = (1/15, 0, 0)", "equivalent_wavevectors": 6, "frequency_cm-1": 28, "speed_km_per_s": 4.5, "lifetime_ps": 64, "percent_of_heat": 7.3}, {"branch": 3, "at": "q = (0, 0, 1/3)", "equivalent_wavevectors": 2, "frequency_cm-1": 30, "speed_km_per_s": 3.9, "lifetime_ps": 110, "percent_of_heat": 4.7}, {"branch": 1, "at": "q = (1/15, 0, 0)", "equivalent_wavevectors": 6, "frequency_cm-1": 14, "speed_km_per_s": 2.4, "lifetime_ps": 110, "percent_of_heat": 3.6}, {"branch": 1, "at": "q = (0, 1/15, 1/3)", "equivalent_wavevectors": 6, "frequency_cm-1": 23, "speed_km_per_s": 2.3, "lifetime_ps": 100, "percent_of_heat": 3.4}, {"branch": 1, "at": "q = (1/15, 0, 1/3)", "equivalent_wavevectors": 6, "frequency_cm-1": 23, "speed_km_per_s": 2.3, "lifetime_ps": 99, "percent_of_heat": 3.3}, {"branch": 1, "at": "q = (1/15, 1/15, 1/3)", "equivalent_wavevectors": 12, "frequency_cm-1": 30, "speed_km_per_s": 2.2, "lifetime_ps": 34, "percent_of_heat": 1.5}, {"branch": 5, "at": "q = (1/15, 1/15, 1/3)", "equivalent_wavevectors": 12, "frequency_cm-1": 56, "speed_km_per_s": 3.4, "lifetime_ps": 13, "percent_of_heat": 1.4}, {"branch": 1, "at": "q = (1/15, 1/15, 0)", "equivalent_wavevectors": 6, "frequency_cm-1": 25, "speed_km_per_s": 2.4, "lifetime_ps": 51, "percent_of_heat": 1.4}], "heat_capacity_weighted_anharmonic_linewidth_percent_of_frequency": 2.0, "cubic_forces_at_classical_thermal_displacements_percent_of_harmonic": 15, "four_phonon_percent_of_heat_carrying_phonons_scattering": 5, "tunnelling_percent_of_conductivity": 3}, "structure": {"cell": {"a": 4.284, "c": 15.135}, "sites": [["Ac", "2d", "1/3", "2/3", 0.1329], ["Ac", "2d", "1/3", "2/3", 0.6034], ["O", "2d", "1/3", "2/3", 0.4403], ["S", "1a", 0, 0, 0], ["S", "2c", 0, 0, 0.266], ["F", "2d", "1/3", "2/3", 0.8665]], "relaxed_in": "r²SCAN", "starting_structure": "a calculated one from the Alexandria database"}, "ground_state": {"method": "r²SCAN", "program": "dft", "energy_above_hull_meV_per_atom": 11, "magnetic_order": "none"}, "notes_on_the_results": {"notes": ["The conductivity would be 5% higher without four-phonon scattering, and 1% lower in the relaxation-time approximation.", "Our own correction for the longest sound waves, which phono3py's mesh samples poorly, gives 12% of the conductivity.", "The grains' walls are taken to scatter every phonon. The conductivity in grains includes 0.14 W/(m K) of tunnelling, which was calculated again with the walls' scattering added to the modes' widths. The values by axis within one grain include tunnelling.", "Tunnelling isn't calculated again for the mean values without four-phonon scattering and with one isotope of each element, but is held at 0.14 W/(m K).", "By the fitted force constants, the lowest optical mode at Γ is 47 cm⁻¹, moving the atoms mostly perpendicular to c, with 92% of its kinetic energy on Ac (49% on Ac2 and 43% on Ac1); and the lowest mode of the waves that double the cell, at A, is 26 cm⁻¹, moving the atoms mostly perpendicular to c, with 89% of its kinetic energy on Ac (76% on Ac2 and 13% on Ac1). Under 40 cm⁻¹ the fit can be off by tens of cm⁻¹, and can hide a weak instability. A mode can be low because its atoms are heavy, so these shares needn't show which atom is held most loosely.", "A separate calculation of its harmonic spectrum, by frozen waves, found no imaginary mode at its own wavevectors."]}, "run_times": {"this_property": ["Drawing of randomly displaced supercells: 1 s on 4 vCPUs (AMD EPYC).", "r²SCAN single point, 78 runs: from 35 s (33 atoms, 4 k-points) to 3.5 min (55 atoms, 3 k-points) on 4 vCPUs (Intel Xeon), summing to 2.5 h.", "r²SCAN single point, 18 runs: from 15 s (55 atoms, 4 k-points) to 2.8 min (33 atoms, 16 k-points) on 16 vCPUs, summing to 14 min.", "r²SCAN DFPT permittivity and Born charges with their ground state (11 atoms, 54 k-points, 80-point k-mesh for the field's response in a reduced basis): 52 s on 16 vCPUs (AMD EPYC).", "phono3py and FourPhonon, phonon Boltzmann transport with three-phonon scattering and randomly sampled four-phonon processes, after a fit of force constants to given forces (11 atoms, 675 three-phonon q-points): 2.4 min on 16 vCPUs (AMD EPYC).", "Together these used 15 vCPU-hours."]}}